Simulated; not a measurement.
{"formula": "SrCl2", "space_group": "Fm-3m", "property": "the electronic and static permittivities, Born charges and optical vibrations at Γ", "method": {"name": "the dielectric response, starting from the crystal as relaxed in PBEsol", "program": "our DFT code", "run_in": "PBEsol", "as_run": ["Our DFT code calculated the response to a field and the vibrations at Γ by perturbation theory in PBEsol, for the relaxed crystal."], "by_quantity": ["birefringence: PBEsol, of the electrons alone, at long wavelengths; in size", "refractive index: PBEsol, of the electrons alone, at long wavelengths"], "in_general": "Perturbation theory gives the electronic permittivity and, except in most magnets, the Born charges. Where it can't take the ground state's functional, another stands in. Harmonic vibrations give the ions' part. Against measurements, r²SCAN's electronic permittivity was typically 5% off (HSE06's 2%), at worst 31% high or 66% low, and the top frequency 3%. Across 120 crystals, r²SCAN's static permittivity was typically 4% off below 20, and 21% above. Our DFT code gives the electrons' response and force constants. A repeat uses VASP. Our own scripts take slopes where runs give only forces or Berry phases, impose symmetry and sum rules, find the modes, and apply Gonze and Lee's formulas."}, "notes": ["Our DFT code calculated the response to a field and the vibrations at Γ by perturbation theory in PBEsol, for the relaxed crystal."], "structure": {"cell": {"a": 6.908}, "sites": [["Sr", "4a", 0, 0, 0], ["Cl", "8c", 0.25, 0.25, 0.25]], "relaxed_in": "PBEsol", "starting_structure": "a measured one from the Crystallography Open Database"}, "values": {"electronic_permittivity": 3.02, "static_permittivity": 7.8, "refractive_index": 1.737, "birefringence": 0, "lowest_optical_vibration_at_Γ_in_cm⁻¹": 141, "highest_vibration_at_Γ_without_the_longitudinal_shift_in_cm⁻¹": 180, "highest_vibration_at_Γ_with_the_longitudinal_shift_in_cm⁻¹": 226}, "notes_on_the_results": {"notes": ["Electronic permittivity ε∞, with the ions held: 3.02. Well below the gap and above the vibrations, the mean gives a refractive index of 1.737.", "Born charges in e, as means over directions: Sr +2.49, Cl −1.25.", "Static permittivity, with the ions free and the cell held: 7.80. The ions' part comes from the vibration at 141 cm⁻¹, whose kinetic energy is 55% Cl and 45% Sr.", "Optical vibrations at Γ, without the longitudinal shift, in cm⁻¹: 141* (×3), 180 (×3). Those marked * are infrared-active. The lowest one's kinetic energy is 55% Cl and 45% Sr, and the highest one's 100% Cl. With the field that a long polar wave brings, the highest frequency in any direction is 226 cm⁻¹, and that vibration's kinetic energy is 55% Cl and 45% Sr."]}, "run_times": {"this_calculation": ["Our DFT code, PBEsol DFPT Γ-point phonons, permittivity and Born charges with their ground state (3 atoms, 5×5×5 k-mesh, 6×6×6 k-mesh for the field's response in a reduced basis): 9 s on 4 vCPUs (Intel Xeon)."]}}